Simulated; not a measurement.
{"formula": "RhIrZnIn", "space_group": "F-43m", "property": "Bader charges", "method": {"name": "r²SCAN, with Bader's analysis of the density", "program": "our DFT code", "known_error": "In our tests on over 100 crystals, our DFT code's and VASP's mean charges of an element differed by 0.01 e in the median, and by about 0.3 e at most, in perchlorates, where our DFT code's match a calculation with all the electrons."}, "notes": ["A Bader charge is not an oxidation state: in a salt it's usually smaller, and in an alloy it also counts how the atoms share the space.", "Our own script averages the atoms' charges, and gives any maximum of the density on a bond between two like atoms of a non-metal or metalloid to those atoms.", "Electrons between the atoms, as in an electride, count as an atom's unless the density has a maximum there.", "The values leave out spin–orbit coupling."], "structure": {"cell": {"a": 6.221}, "sites": [["Rh", "4a", 0, 0, 0], ["Ir", "4b", 0.5, 0.5, 0.5], ["Zn", "4c", 0.25, 0.25, 0.25], ["In", "4d", 0.75, 0.75, 0.75]], "relaxed_in": "r²SCAN", "starting_structure": "a calculated one from the Alexandria database"}, "values": {"mean_charges_e": {"Rh": -0.47, "Ir": -0.92, "Zn": 0.55, "In": 0.84}, "mean_basin_volumes_Å3": {"Rh": 16.6, "Ir": 19.5, "Zn": 10.8, "In": 13.3}}, "ground_state": {"method": "r²SCAN", "program": "our DFT code", "energy_above_hull_meV_per_atom": 35, "magnetic_order": "none"}, "run_times": {"this_property": ["Our DFT code, r²SCAN single point with Bader charges (4 atoms, 15×15×15 k-mesh): 15 s on 4 vCPUs (AMD EPYC)."]}}